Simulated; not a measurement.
{"formula": "La15Mg4Al", "space_group": "P4/mmm", "property": "optical response and colour of a metal", "method": {"name": "r²SCAN", "program": "dft", "known_error": "In our tests on 21 metals, its reflectance near 633 nm missed the measured one by 4 percentage points in the median, but by 19 to 28 in copper, TiN and AuAl₂, and in an earlier test by 38 in VN."}, "notes": ["The spectrum is that of independent particles, without local fields or spin–orbit coupling. The free electrons' damping isn't calculated, but taken as 0.1 eV. The transitions between bands are smeared by 0.1 eV, and their lifetimes, which would smooth peaks and dips, are left out.", "A reflectance is a flat surface's at normal incidence, and the colour is that of its mirror reflection in daylight. They and ε are means over polarisations. The film is free-standing and has that mean ε, and the sunlight is AM1.5G. The sphere is far smaller than the wavelength, and a value for a range is a mean over photon energy.", "r²SCAN misplaces the f levels of La, so the transitions from or to them are unreliable.", "The lowest plasmon is taken as the first energy at which ε₁ rises through zero with an ε₂ under 2, or under 5 if that zero is sharp. The strongest peak of energy loss can lie far higher. Over 8 eV ε₁ often grazes zero, so the plasmon can be many eV wide, and another zero could have counted. Its energy hasn't been tested against measurement."], "caution": "The crystal's structure or ground state is in some doubt; see the notes after the results.", "values": {"unscreened_plasma_energy_of_free_electrons_eV": 2.34, "least_unscreened_plasma_energy_over_polarisations_eV": 2.15, "polarisation_of_plasmon_and_onset": "across c", "lowest_plasmon_eV": 10.09, "interband_onset_eV": null, "reflectance_percent": {"450 nm": 69, "550 nm": 72, "633 nm": 69, "650 nm": 69}, "permittivity_at_633_nm": {"ε1": -14, "ε2": 25}, "interband_ε2": {"0.5 eV": 105, "0.75 eV": 74, "1 eV": 54, "1.25 eV": 40, "1.5 eV": 34, "2 eV": 24, "3 eV": 7.9, "5 eV": 3.8}, "plasmonic_quality_−ε1/ε2_at_633_nm": 0.57, "colour_CIELAB": {"L*": 88, "a*": -3, "b*": 2, "C*": 3}, "sunlight_absorbed_by_an_opaque_piece_percent": 29, "daylight_through_a_10_nm_film_percent": 19, "width_of_hyperbolic_range_eV": 0.0, "absorption_of_a_small_sphere_in_water_um2_per_um3": {"400 to 700 nm": 15, "700 to 1350 nm": 3.6}, "mean_interband_ε2_from_800_to_2500_nm": 58}, "structure": {"cell": {"a": 5.852, "c": 19.497}, "sites": [["La", "1a", 0, 0, 0], ["La", "2e", 0, 0.5, 0.5], ["La", "2g", 0, 0, 0.2], ["La", "2g", 0, 0, 0.3795], ["La", "4i", 0, 0.5, 0.0934], ["La", "4i", 0, 0.5, 0.3029], ["Mg", "2h", 0.5, 0.5, 0.1978], ["Mg", "2h", 0.5, 0.5, 0.4026], ["Al", "1c", 0.5, 0.5, 0]], "relaxed_in": "r²SCAN", "starting_structure": "a calculated one from the Alexandria database"}, "ground_state": {"method": "r²SCAN", "program": "dft", "energy_above_hull_meV_per_atom": 87, "magnetic_order": "none"}, "notes_on_the_results": {"notes": ["The free electrons' plasma energy is 2.34 eV (2.4 across c and 2.2 along c). The plasmon is given for light polarised across c, where the crystal conducts best. With the transitions between bands, the lowest plasmon lies at 10.09 eV, where that polarisation's ε₁ rises through zero and ε₂, with the free electrons' part, is 0.48.", "For light polarised across c, the ε₂ of the transitions between bands is already over 1 at 0.3 eV, the lowest energy that is looked at, so no onset is given. A clear window, in which it stays under 1 just above the plasmon, is looked for only where the plasmon lies under 5 eV.", "At 633 nm, depending on the polarisation, it reflects 68% across c and 72% along c, a contrast of 4 points.", "The absorption of a small sphere of it in water has no strong, clear peak between 0.5 and 5 eV, but rises to 140 μm² per μm³ by 5 eV. The sphere's plasmon needs ε₁ near −3.5 and a small ε₂.", "The remaining notes are on the crystal's structure and ground state.", "Started from a learned potential's guess instead, DFT relaxes the crystal into another form, with space group P4/mmm and 33.20 Å³ per atom, which is 47 meV per atom lower, and which the energy above the hull doesn't count."]}, "run_times": {"this_property": ["r²SCAN single point with independent-particle optics (20 atoms, 128 k-points, 463 bands, k·p interpolation between the k-points): 4.0 min on 16 vCPUs (Intel Xeon)."]}}